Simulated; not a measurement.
{"formula": "LuTaO4", "space_group": "I4_1/a", "property": "point defect", "of": {"defect": "O vacancy"}, "method": {"name": "DD-RSH-CAM supercell at one k-point, with the atoms held where r²SCAN left them after a search in PBEsol, and corrected for its size", "program": "VASP 6.6.1, with our DFT code for the band gap and the permittivities, and pydefect 0.10.1 for the correction", "known_error": "Seven anion vacancies' levels were 0.2 eV from measured ones on average."}, "notes": ["Charges from +2 to −4 were calculated, in a supercell of 60 atoms whose images lie 9.7 Å apart. There, at one mean-value k-point, away from Γ, VASP relaxed 17 defect structures with PBEsol, and then, with r²SCAN, the best at each charge that the defect held. A relaxation stops, often at its first step in the second functional, once it is predicted to gain under 4 meV more in the first or 8 meV in the second, and that gain is counted. One that runs out of steps may have up to 50 meV left. The size correction (after Kumagai and Oba) uses a static permittivity of 16 to 25 by axis.", "Each charge's spin was chosen at a k-point that splits degenerate levels, and in PBEsol unless another came close there, so a higher one may be the true one.", "The remaining notes are on the crystal's structure and ground state.", "In a wide-gap oxide of Ti, V, Nb, Ta, Mo or W, the gap in r²SCAN is typically 0 to 15% below the measured edge of absorption, by our tests."], "caution": "Some of these results are doubtful; see the notes after them.", "values": {"host_band_gap_eV": 7.23, "stable_charges": null, "transition_levels": [{"charges": "+2/+1", "above_valence_band_eV": 4.29, "below_conduction_band_eV": 2.95}, {"charges": "+1/0", "above_valence_band_eV": 4.92, "below_conduction_band_eV": 2.31}, {"charges": "0/-2", "above_valence_band_eV": null, "below_conduction_band_eV": null}]}, "structure": {"origin_choice": 2, "cell": {"a": 5.134, "c": 10.794}, "sites": [["Lu", "4a", 0, 0.25, 0.125], ["Ta", "4b", 0, 0.25, 0.625], ["O", "16f", 0.1848, 0.0007, 0.2834]], "relaxed_in": "r²SCAN", "starting_structure": "a guess, made by putting other elements into another crystal's structure, and relaxing or resizing it with learned potentials"}, "ground_state": {"method": "r²SCAN", "program": "our DFT code", "energy_above_hull_meV_per_atom": 14, "magnetic_order": "none"}, "notes_on_the_results": {"notes": ["VASP then ran DD-RSH-CAM on seven of the defect's structures and on the perfect cell, with the atoms held. Those are the states that were stable in r²SCAN or might become so, and the hybrid hasn't tested any other charge. The valence-band top is the perfect cell's highest level, moved by r²SCAN's step from its k-point to the true top, and the gap of 7.2 eV is DD-RSH-CAM's by our DFT code. These values leave out spin–orbit coupling, which narrows the ground state's gap by 0.05 eV. DD-RSH-CAM's share of exact exchange falls from 100% at short range to 23% at long range, which is the inverse of the crystal's electronic permittivity, and is half way between at 0.3 Å. Where a band edge is made of d levels whose shell isn't full, DD-RSH-CAM's gap can be far too wide: by 1 to 3 eV in the monoxides from MnO to NiO (Liu et al., 2020, J. Phys.: Condens. Matter 32, 015502). In our tests it is 0.7 eV too wide in TiO₂, whose shell is empty, and in LiCoO₂, whose cobalt has no moment, it is 6.5 eV where HSE06 gives 4.2.", "The study in r²SCAN has these doubts. At a charge of −2, but for the move of the conduction-band bottom to HSE06's, electrons are bound hardly more deeply than in the perfect crystal, if at all, and may lie on the host. So that charge isn't counted. A charge more negative than −2 would be unusual for this defect, and isn't counted. Whether a charge more negative than 0 is stable isn't known, since that turns on an energy that this method can't give. The hybrid ran only on its structures, so a level beside a charge of −2 and −3 isn't settled here either.", "As the Fermi level rises through the gap, the defect's charge seems to go from +2 to +1, then 0, then −2, then −3, then −4. (+2/+1) lies 4.29 eV above the valence-band top and 2.95 eV below the conduction-band bottom. (+1/0) lies 4.92 eV above the valence-band top and 2.31 eV below the conduction-band bottom. (0/−2) isn't settled, and came out 5.95 eV above the valence-band top and 1.28 eV below the conduction-band bottom. It takes more than one electron at once, but there the charge −1 lies 0.05 eV higher, so near that a negative U isn't shown. (−2/−3) isn't settled, and came out 6.01 eV above the valence-band top and 1.22 eV below the conduction-band bottom. (−3/−4) isn't settled, and came out 6.24 eV above the valence-band top and 0.99 eV below the conduction-band bottom.", "Counting from the valence-band top, the study from r²SCAN's energies, in HSE06's gap of 6.0 eV, has (+2/+1) at 3.55 eV; (+1/0) at 4.13 eV; (0/−2) at 5.10 eV; (−2/−3) at 5.19 eV; (−3/−4) at 5.38 eV. That puts (+2/+1) 2.45 eV, (+1/0) 1.88 eV, (0/−2) 0.91 eV, (−2/−3) 0.82 eV and (−3/−4) 0.63 eV below HSE06's conduction-band bottom. Not all of that study's levels are settled.", "At a charge of +2, its nearest Ta (at first 1.88 Å away) moves about 0.3 Å outwards, and its nearest Lu (at first 2.29 Å away) moves about 0.2 Å outwards. At a charge of +1, with one unpaired electron and 74% of the atoms' spin on one Ta, its nearest Ta (at first 1.88 Å away) moves by under 0.05 Å on average, and its nearest Lu (at first 2.29 Å away) moves about 0.1 Å outwards. At a charge of 0, its nearest Ta (at first 1.88 Å away) moves about 0.15 Å inwards, and its nearest Lu (at first 2.29 Å away) moves about 0.05 Å outwards. At a charge of −2, with two unpaired electrons and 60% of the atoms' spin on one Ta, its nearest Ta (at first 1.88 Å away) moves about 0.35 Å inwards, and its nearest Lu (at first 2.29 Å away) moves about 0.05 Å outwards. At a charge of −3, with one unpaired electron and 70% of the atoms' spin on one Ta, its nearest Ta (at first 1.88 Å away) moves about 0.35 Å inwards, and its nearest Lu (at first 2.29 Å away) moves about 0.05 Å outwards.", "At a charge of −2, DD-RSH-CAM leaves a force of 1.0 eV/Å, net of any in the perfect cell, on an atom, so that state might gain up to some tenths of an eV by relaxing.", "At a charge of −3 or −4 the defect has more electrons than its kind usually holds. The extra electrons may be trapped on the host's atoms beside it, and no run shows whether they would be lower if trapped far away.", "The remaining notes are on the crystal's structure and ground state.", "The crystal lies 14 meV per atom above another structure of this formula, one from the Materials Project in space group P2/c."]}, "run_times": {"this_property": ["Our DFT code, r²SCAN DFPT permittivity and Born charges with their ground state (12 atoms, 75 k-points, further k-points of its own for the field's response): 7 s on 16 vCPUs (AMD EPYC).", "Our DFT code, RPA@r²SCAN dielectric matrix at one q-point with its ground state (12 atoms, 9 k-points, 1,277 empty bands, 150 eV screening cutoff): 27 s on 16 vCPUs (Intel Xeon).", "Our DFT code, DD-RSH-CAM single point (12 atoms, 32 k-points): 13 s on 16 vCPUs (AMD EPYC).", "Our DFT code, DD-RSH-CAM's screened stand-in single point with band energies (12 atoms, 32 k-points, bands at 2 k-points): 28 s on 16 vCPUs (Intel Xeon).", "Our DFT code, r²SCAN single point (12 atoms, 75 k-points): 9 s on 4 vCPUs (Intel Xeon).", "Our DFT code, HSE06 single point with band energies (12 atoms, 32 k-points, bands at 2 k-points): 15 s on 16 vCPUs (AMD EPYC).", "Our DFT code, r²SCAN single point with band energies (12 atoms, 128 k-points, bands at 4 k-points): 12 s on 4 vCPUs (Intel Xeon).", "Our DFT code, r²SCAN DFPT Γ-point phonons, permittivity and Born charges with their ground state (12 atoms, 75 k-points, further k-points of its own for the field's response): 17 s on 16 vCPUs (AMD EPYC).", "pydefect, finite-size charge corrections, 27 runs: 2 to 3 s each on 4 vCPUs, summing to 55 s.", "Its runs, timed or not, include those on the perfect crystal, and the semilocal search for the defect's structures."]}}